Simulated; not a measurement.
{"formula": "MnSbSe", "space_group": "P2_1/c", "property": "band gap", "method": {"name": "HSE06, without phonons or spin–orbit coupling", "program": "dft", "known_error": "In our tests HSE06 and r²SCAN disagreed on which magnets are half-metals, as on Co₂MnSi and Co₂FeSi, and we have no test of one spin's gap against measurement."}, "notes": ["HSE06 exaggerates a metal's splitting of the spins, and can make a half-metal of one that really has no such gap, or no moments.", "The calculation keeps the crystal's symmetry, so it could miss a gap that needs orbitals or charges to order, or atoms to pair.", "The remaining notes are on the crystal's structure and ground state.", "r²SCAN can give a metal moments that are too large, or that the real one lacks, and can choose the wrong order.", "r²SCAN's large moments on Mn made several metals' volumes over 5% too large in our tests."], "structure": {"cell": {"a": 6.725, "b": 6.619, "c": 6.682, "beta": 105.33}, "sites": [["Mn", "4e", 0.2258, 0.0139, 0.2374], ["Sb", "4e", 0.3544, 0.6257, 0.1493], ["Se", "4e", 0.1536, 0.1175, 0.8442]], "relaxed_in": "r²SCAN", "starting_structure": "a calculated one from the Alexandria database"}, "values": {"band_gap_eV": 0.0, "gap_of_one_spin_eV": 1.17}, "ground_state": {"method": "r²SCAN", "program": "dft", "energy_above_hull_meV_per_atom": 216, "band_gap_eV": 0.0, "band_gap_with_spin_orbit_eV": 0.0, "magnetic_order": "ferromagnetic"}, "notes_on_the_results": {"notes": ["It is a half-metal in HSE06: the minority spin has a gap of 1.17 eV, with the Fermi level about 0.7 eV above the gap's lower edge.", "In r²SCAN it is a half-metal too."]}, "run_times": {"this_property": ["HSE06 single point with band energies, 2 runs (12 atoms, 48 k-points, bands at 11 k-points, spin-polarised): 80 s to 1.8 min each on 16 vCPUs.", "PBEsol+U single point, 2 runs (12 atoms, 12 k-points, spin-polarised): 9 to 12 s each on 4 vCPUs (Intel Xeon).", "PBEsol+U search for the lowest filling of the orbitals (12 atoms, 12 k-points, spin-polarised, light settings): 10 s on 4 vCPUs (Intel Xeon).", "Together these used 52 vCPU-minutes."]}}